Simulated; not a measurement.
{"formula": "Ca3Be2(HPO4)2(PO4)2·4H2O", "space_group": "P-1", "property": "a calculation that gave no result", "of": {"calculation": "Bader's analysis"}, "method": {"name": "Bader's analysis, for the crystal as relaxed in r²SCAN", "program": "dft"}, "notes": ["The remaining notes are on the crystal's structure and ground state.", "The gap in r²SCAN is typically 20 to 30% too narrow, by our tests."], "structure": {"cell": {"a": 7.04, "b": 7.312, "c": 7.671, "alpha": 101.74, "beta": 94.8, "gamma": 96.66}, "sites": [["Ca", "1a", 0, 0, 0], ["Ca", "2i", 0.0237, 0.2901, 0.6087], ["Be", "2i", 0.4843, 0.7344, 0.4192], ["H", "2i", 0.1705, 0.6505, 0.0308], ["H", "2i", 0.2815, 0.8171, 0.1697], ["H", "2i", 0.2723, 0.3595, 0.9534], ["H", "2i", 0.3718, 0.4814, 0.8324], ["H", "2i", 0.5028, 0.8453, 0.8818], ["P", "2i", 0.2691, 0.3565, 0.3016], ["P", "2i", 0.3164, 0.956, 0.6989], ["O", "2i", 0.0715, 0.4148, 0.332], ["O", "2i", 0.1158, 0.0123, 0.7137], ["O", "2i", 0.1497, 0.7578, 0.1244], ["O", "2i", 0.248, 0.4466, 0.8747], ["O", "2i", 0.2676, 0.2164, 0.1215], ["O", "2i", 0.3063, 0.8056, 0.5247], ["O", "2i", 0.3185, 0.2563, 0.4569], ["O", "2i", 0.365, 0.8634, 0.8627], ["O", "2i", 0.4228, 0.5241, 0.302], ["O", "2i", 0.4739, 0.122, 0.7143]], "relaxed_in": "r²SCAN", "starting_structure": "a measured one from the Crystallography Open Database"}, "ground_state": {"method": "r²SCAN", "program": "dft", "energy_above_hull_meV_per_atom": 0, "magnetic_order": "none"}, "notes_on_the_results": {"notes": ["The DFT code has no result, since this run didn't finish."]}, "run_times": {"this_calculation": ["r²SCAN single point with Bader charges, stopped by an error, 3 runs (39 atoms, 120 k-points): 2.6 to 3.5 min each on 16 vCPUs (AMD EPYC), summing to 9.2 min."]}}